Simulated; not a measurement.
{"formula": "Bi2SbSe3", "space_group": "P-3m1", "property": "shifts of the vibrations at Γ with pressure", "method": {"name": "harmonic modes at Γ, from force constants by displacements in r²SCAN+rVV10, in cells with 2% less and more volume, with the shape and atoms relaxed", "program": "The DFT code, with our own scripts for the modes and their slopes", "known_error": "In our only test on a metal, Sb, the slope was nearly twice the measured one, while in 14 insulators without moments, half of 62 measured slopes, all under 10 cm⁻¹ per GPa, were met within 0.4."}, "notes": ["A Grüneisen parameter is −d ln ν/d ln V, and a slope is that times the frequency over the bulk modulus, both at zero pressure and 0 K.", "Under 50 cm⁻¹ neither a Grüneisen parameter nor a slope counts as a value, since a small error in the forces can change them much.", "In our tests, two codes' Grüneisen parameters differed by up to 0.15 for lines above 170 cm⁻¹, and mostly by up to 0.4 for those from 90 to 150, and none under 90 was compared. For a line near 90 cm⁻¹ that pressure softens fast, they were −5.9 and −4.4.", "In our tests on 20 non-magnetic metals in r²SCAN, 1.5 times the k-points along each axis changed the highest line's Grüneisen parameter by 3% or less in 18, and by 10 and 14% in the other two.", "The k-points can move a metal's low modes far: in our tests a denser mesh raised one by half in one metal, and made a large imaginary one real in another.", "The vibrations are calculated without spin–orbit coupling, which can shift them with such heavy atoms."], "caution": "Some of these results are doubtful; see the notes after them.", "values": {"highest_mode_slope_cm-1_per_GPa": 0.2, "highest_mode_gruneisen_parameter": 0.04, "least_gruneisen_parameter_of_modes_from_50_cm-1": 0.04, "modes": [{"frequency_cm-1": 15, "symmetry": "Eg", "allowed_in": "Raman", "gruneisen_parameter": null, "slope_cm-1_per_GPa": null, "kinetic_energy_and_motion": "Bi 72%, Se 28%"}, {"frequency_cm-1": 23, "symmetry": "A1g", "allowed_in": "Raman", "gruneisen_parameter": null, "slope_cm-1_per_GPa": null, "kinetic_energy_and_motion": "Bi 64%, Se 35%"}, {"frequency_cm-1": 26, "symmetry": "Eu", "allowed_in": "infrared", "gruneisen_parameter": null, "slope_cm-1_per_GPa": null, "kinetic_energy_and_motion": "Sb 81%, Bi 16%"}, {"frequency_cm-1": 32, "symmetry": "A2u", "allowed_in": "infrared", "gruneisen_parameter": null, "slope_cm-1_per_GPa": null, "kinetic_energy_and_motion": "Sb 82%"}, {"frequency_cm-1": 40, "symmetry": "Eu", "allowed_in": "infrared", "gruneisen_parameter": null, "slope_cm-1_per_GPa": null, "kinetic_energy_and_motion": "Bi 81%, Se 17%"}, {"frequency_cm-1": 40, "symmetry": "Eg", "allowed_in": "Raman", "gruneisen_parameter": null, "slope_cm-1_per_GPa": null, "kinetic_energy_and_motion": "Bi 84%, Se 16%"}, {"frequency_cm-1": 68, "symmetry": "A2u", "allowed_in": "infrared", "gruneisen_parameter": 1.0, "slope_cm-1_per_GPa": 2.2, "kinetic_energy_and_motion": "Bi 66%, Se 32%"}, {"frequency_cm-1": 71, "symmetry": "A1g", "allowed_in": "Raman", "gruneisen_parameter": 1.3, "slope_cm-1_per_GPa": 3.1, "kinetic_energy_and_motion": "Bi 68%, Se 32%"}, {"frequency_cm-1": 82, "symmetry": "Eu", "allowed_in": "infrared", "gruneisen_parameter": 2.0, "slope_cm-1_per_GPa": 5.6, "kinetic_energy_and_motion": "Se 71%, Bi 28%; stretches Bi–Se"}, {"frequency_cm-1": 88, "symmetry": "Eg", "allowed_in": "Raman", "gruneisen_parameter": 2.7, "slope_cm-1_per_GPa": 8.0, "kinetic_energy_and_motion": "Se 76%, Bi 24%; stretches Bi–Se"}, {"frequency_cm-1": 131, "symmetry": "Eu", "allowed_in": "infrared", "gruneisen_parameter": 0.6, "slope_cm-1_per_GPa": 2.5, "kinetic_energy_and_motion": "Se 83%, Bi 17%; stretches Bi–Se"}, {"frequency_cm-1": 134, "symmetry": "Eg", "allowed_in": "Raman", "gruneisen_parameter": 0.7, "slope_cm-1_per_GPa": 3.1, "kinetic_energy_and_motion": "Se 85%; stretches Bi–Se"}, {"frequency_cm-1": 136, "symmetry": "Eu", "allowed_in": "infrared", "gruneisen_parameter": 0.5, "slope_cm-1_per_GPa": 2.2, "kinetic_energy_and_motion": "Se 97%; stretches Bi–Se"}, {"frequency_cm-1": 138, "symmetry": "Eg", "allowed_in": "Raman", "gruneisen_parameter": 0.8, "slope_cm-1_per_GPa": 3.8, "kinetic_energy_and_motion": "Se 95%; stretches Bi–Se"}, {"frequency_cm-1": 149, "symmetry": "A2u", "allowed_in": "infrared", "gruneisen_parameter": 0.1, "slope_cm-1_per_GPa": 0.7, "kinetic_energy_and_motion": "Se 90%; stretches Bi–Se"}, {"frequency_cm-1": 158, "symmetry": "A1g", "allowed_in": "Raman", "gruneisen_parameter": 0.5, "slope_cm-1_per_GPa": 2.4, "kinetic_energy_and_motion": "Se 100%; stretches Bi–Se"}, {"frequency_cm-1": 164, "symmetry": "Eg", "allowed_in": "Raman", "gruneisen_parameter": 0.3, "slope_cm-1_per_GPa": 1.7, "kinetic_energy_and_motion": "Sb 100%; stretches Sb–Sb"}, {"frequency_cm-1": 166, "symmetry": "A2u", "allowed_in": "infrared", "gruneisen_parameter": 0.1, "slope_cm-1_per_GPa": 0.6, "kinetic_energy_and_motion": "Se 73%, Bi 27%; stretches Bi–Se"}, {"frequency_cm-1": 176, "symmetry": "A1g", "allowed_in": "Raman", "gruneisen_parameter": 0.31, "slope_cm-1_per_GPa": 1.8, "kinetic_energy_and_motion": "Se 65%, Bi 35%; stretches Bi–Se"}, {"frequency_cm-1": 178, "symmetry": "A2u", "allowed_in": "infrared", "gruneisen_parameter": 0.26, "slope_cm-1_per_GPa": 1.5, "kinetic_energy_and_motion": "Se 67%, Bi 33%; stretches Bi–Se"}, {"frequency_cm-1": 179, "symmetry": "A1g", "allowed_in": "Raman", "gruneisen_parameter": 0.31, "slope_cm-1_per_GPa": 1.9, "kinetic_energy_and_motion": "Se 68%, Bi 32%; stretches Bi–Se"}, {"frequency_cm-1": 195, "symmetry": "A1g", "allowed_in": "Raman", "gruneisen_parameter": 0.04, "slope_cm-1_per_GPa": 0.2, "kinetic_energy_and_motion": "Sb 100%; stretches Sb–Sb"}], "bulk_modulus_GPa": 30, "percent_change_of_axes_for_1_percent_of_volume": {"a": 0.11, "c": 0.79}}, "structure": {"cell": {"a": 4.172, "c": 23.536}, "sites": [["Bi", "2c", 0, 0, 0.1242], ["Bi", "2d", "1/3", "2/3", 0.2867], ["Sb", "2d", "1/3", "2/3", 0.5334], ["Se", "2c", 0, 0, 0.3527], ["Se", "2d", "1/3", "2/3", 0.059], ["Se", "2d", "1/3", "2/3", 0.794]], "relaxed_in": "r²SCAN+rVV10", "starting_structure": "a calculated one, made by putting other elements into a structure from the Materials Project or the Crystallography Open Database and relaxing it with the learned potential PET-OMat"}, "ground_state": {"method": "r²SCAN+rVV10", "program": "dft", "energy_above_hull_meV_per_atom": 5, "magnetic_order": "none"}, "notes_on_the_results": {"notes": ["If it's really a metal, free electrons largely hide the infrared lines.", "The lowest frequency is too near zero to tell whether the crystal would distort, since for such a vibration a real one under 20 cm⁻¹ can't be told from an imaginary one.", "A separate calculation of its harmonic spectrum, by frozen waves, found no imaginary mode at its own wavevectors.", "The remaining notes are on the crystal's structure and ground state.", "Spin–orbit coupling takes the ground state's density of states at the Fermi level from 0.04 to 0.10 per eV per atom."]}, "run_times": {"this_property": ["r²SCAN+rVV10 relaxation in a fixed cell, 5 runs (12 atoms, 288 k-points): from 10 s (1 step) to 36 s (5 steps) on 16 vCPUs, summing to 1.8 min.", "r²SCAN+rVV10 finite-difference Γ-point phonons with their ground state, 3 runs (12 atoms, 288 k-points): 8.6 to 12 min each on 16 vCPUs (AMD EPYC), summing to 30 min.", "Together these used 8.4 vCPU-hours."]}}